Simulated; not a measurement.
{"formula": "CrW3(PO4)6", "space_group": "P1", "property": "electronic permittivity and Born charges", "method": {"name": "HSE06 perturbation theory, with the ions held, on the structure from r²SCAN+U (U = 1 eV on Cr and 3 eV on W), in its magnetic order", "program": "dft", "known_error": "In our tests of HSE06 on 15 magnetic insulators, beside four in which it gave no value or didn't finish, the electronic permittivity was typically 6% from the measured one, and no crystal's mean error was much over 10%, except in two compounds of Eu, whose values were 20 and 51% too high, but no tested crystal had a moment on a 4d or 5d metal."}, "notes": ["The indices and the reflectance, at normal incidence, hold well below the gap and above the vibrations, and the polarisability is by Clausius and Mossotti's relation. A single permittivity is a mean over directions, and the single index and the reflectance follow from the mean electronic permittivity. The principal indices are listed lowest first, and the birefringence is their spread.", "Tensors have x along a and y in the plane of a and b, and a Born tensor is that of the atom at its site's listed position, with a row for each direction of the field. An element's sites are numbered in the structure's order.", "The structure's stability wasn't tested in HSE06.", "The values leave out spin–orbit coupling.", "The remaining notes are on the crystal's structure and ground state.", "The gap in r²SCAN+U may be too narrow, but a U on Mo or W can also open a gap in a crystal that is really a metal.", "The magnetic orders were compared without spin–orbit coupling, which is strong on W, and can change which is lowest.", "r²SCAN+U can choose the wrong magnetic order, or give one to a crystal that really has none.", "With a U, an order of the d orbitals can distort a crystal far more than it really does."], "caution": "Some of these results are doubtful; see the notes after them.", "structure": {"cell": {"a": 8.52, "b": 8.533, "c": 8.801, "alpha": 118.65, "beta": 90.06, "gamma": 119.77}, "sites": [["Cr", "1a", 0, 0, 0], ["W", "1a", 0.2103, 0.4232, 0.6429], ["W", "1a", 0.5, 0.9943, 0.4913], ["W", "1a", 0.7097, 0.4153, 0.1318], ["P", "1a", 0.1105, 0.4858, 0.3058], ["P", "1a", 0.3132, 0.2016, 0.8145], ["P", "1a", 0.3817, 0.2027, 0.3092], ["P", "1a", 0.6095, 0.9272, 0.8234], ["P", "1a", 0.8245, 0.9279, 0.3133], ["P", "1a", 0.8854, 0.4957, 0.8136], ["O", "1a", 0.0776, 0.5221, 0.7887], ["O", "1a", 0.1158, 0.3121, 0.1468], ["O", "1a", 0.139, 0.4957, 0.482], ["O", "1a", 0.1559, 0.0403, 0.8404], ["O", "1a", 0.2063, 0.0401, 0.148], ["O", "1a", 0.2618, 0.7043, 0.3382], ["O", "1a", 0.2823, 0.3613, 0.8091], ["O", "1a", 0.3454, 0.3297, 0.486], ["O", "1a", 0.3513, 0.0865, 0.6384], ["O", "1a", 0.4457, 0.0781, 0.3436], ["O", "1a", 0.4509, 0.7095, 0.7894], ["O", "1a", 0.5037, 0.3524, 0.9763], ["O", "1a", 0.5515, 0.3752, 0.2939], ["O", "1a", 0.5572, 0.9273, 0.6521], ["O", "1a", 0.5962, 0.0983, 0.9869], ["O", "1a", 0.6295, 0.8829, 0.3362], ["O", "1a", 0.7349, 0.2897, 0.6324], ["O", "1a", 0.7999, 0.9624, 0.845], ["O", "1a", 0.82, 0.7292, 0.2729], ["O", "1a", 0.8491, 0.9675, 0.1635], ["O", "1a", 0.8594, 0.4508, 0.9636], ["O", "1a", 0.8855, 0.6847, 0.8494], ["O", "1a", 0.9148, 0.4582, 0.2689], ["O", "1a", 0.9809, 0.1212, 0.4985]], "relaxed_in": "r²SCAN+U (U = 1 eV on Cr and 3 eV on W)", "starting_structure": "a calculated one from the Materials Project"}, "values": {"electronic_permittivity": 3.34, "refractive_index": 1.83, "principal_refractive_indices": [1.811, 1.827, 1.846], "birefringence": 0.034, "reflectance_below_the_gap": 0.086, "electronic_polarisability_Å3_per_formula_unit": 48.4, "electronic_permittivity_tensor": [[3.39, 0.02, 0.04], [0.02, 3.34, -0.01], [0.04, -0.01, 3.3]], "born_charges_e": [{"site": "Cr", "mean": 3.85, "tensor": [[3.94, -0.19, -0.13], [0.14, 3.87, -0.08], [0.09, 0.03, 3.75]]}, {"site": "W1", "mean": 6.63, "tensor": [[7.21, -0.36, -0.56], [0.46, 6.38, -0.2], [-0.36, 0.06, 6.3]]}, {"site": "W2", "mean": 6.55, "tensor": [[6.41, -0.44, 0.52], [-0.17, 6.84, -0.4], [0.16, -0.31, 6.41]]}, {"site": "W3", "mean": 6.66, "tensor": [[6.95, -0.65, 0.59], [0.42, 6.2, -0.05], [0.59, -0.14, 6.85]]}, {"site": "P1", "mean": 4.76, "tensor": [[4.99, 0.25, 0.9], [-0.54, 4.86, -0.14], [1.58, 0.8, 4.44]]}, {"site": "P2", "mean": 4.61, "tensor": [[5.3, -0.11, 0.07], [-0.66, 4.19, -0.24], [0.72, -1.29, 4.34]]}, {"site": "P3", "mean": 4.81, "tensor": [[5.29, 0.19, -0.62], [-0.6, 4.78, -0.47], [-0.11, -1.79, 4.37]]}, {"site": "P4", "mean": 4.66, "tensor": [[4.09, 0.34, 0.39], [-0.73, 5.34, 0.14], [0.79, 0.77, 4.55]]}, {"site": "P5", "mean": 4.66, "tensor": [[4.71, 0.5, -0.12], [-0.25, 4.94, 0.96], [-1.51, 0.6, 4.34]]}, {"site": "P6", "mean": 4.56, "tensor": [[4.81, 0.96, -0.37], [0.21, 4.61, 0.44], [-1.38, -0.08, 4.26]]}, {"site": "O1", "mean": -2.46, "tensor": [[-4.4, -0.28, 1.57], [-0.84, -1.18, 0.29], [1.8, 0.03, -1.81]]}, {"site": "O2", "mean": -1.81, "tensor": [[-1.51, 0.38, 0.44], [0.58, -1.86, -0.89], [0.37, -0.78, -2.05]]}, {"site": "O3", "mean": -2.1, "tensor": [[-1.45, 0.71, -0.86], [0.7, -2.3, 1.69], [-0.79, 1.22, -2.54]]}, {"site": "O4", "mean": -1.86, "tensor": [[-1.92, -1.1, 0.49], [-0.77, -2.25, 0.56], [0.44, 0.93, -1.41]]}, {"site": "O5", "mean": -1.82, "tensor": [[-2.2, -0.15, -0.92], [0.1, -1.14, 0.11], [-0.94, 0.04, -2.1]]}, {"site": "O6", "mean": -2.28, "tensor": [[-1.49, -1.09, -0.81], [-0.94, -3.54, -1.26], [-0.96, -1.65, -1.8]]}, {"site": "O7", "mean": -2.24, "tensor": [[-2.36, 1.81, -0.76], [1.31, -2.72, 1.07], [-0.87, 1.42, -1.65]]}, {"site": "O8", "mean": -2.37, "tensor": [[-3.31, 0.02, 2.2], [0.25, -1.07, -0.1], [1.67, 0.19, -2.75]]}, {"site": "O9", "mean": -2.05, "tensor": [[-2.82, 0.09, 1.56], [0.3, -0.98, -0.06], [1.19, 0.18, -2.36]]}, {"site": "O10", "mean": -2.56, "tensor": [[-2.49, 1.72, -0.96], [1.55, -3.27, 1.29], [-0.99, 1.64, -1.9]]}, {"site": "O11", "mean": -2.34, "tensor": [[-1.47, -1.01, -0.48], [-1.12, -3.89, -1.22], [-0.73, -1.48, -1.65]]}, {"site": "O12", "mean": -2.32, "tensor": [[-3.15, 0.11, -1.85], [0.18, -1.07, 0.14], [-1.78, 0.17, -2.75]]}, {"site": "O13", "mean": -2.25, "tensor": [[-2.2, -1.45, 0.76], [-1.34, -2.8, 0.94], [1.1, 1.69, -1.75]]}, {"site": "O14", "mean": -2.29, "tensor": [[-1.35, 0.65, -0.83], [0.95, -2.73, 1.64], [-0.99, 1.44, -2.8]]}, {"site": "O15", "mean": -2.06, "tensor": [[-1.33, 0.48, 0.46], [0.76, -2.34, -1.4], [0.71, -1.24, -2.5]]}, {"site": "O16", "mean": -2.27, "tensor": [[-3.89, -0.43, 1.19], [-0.33, -1.16, 0.11], [1.92, 0.09, -1.76]]}, {"site": "O17", "mean": -2.01, "tensor": [[-1.43, -0.9, -1.03], [-0.66, -2.36, -1.48], [-0.43, -1.06, -2.25]]}, {"site": "O18", "mean": -1.87, "tensor": [[-2.99, 0.07, -0.71], [0.43, -1.18, 0.11], [-1.15, -0.05, -1.44]]}, {"site": "O19", "mean": -2.33, "tensor": [[-1.52, 1.12, 0.44], [1.12, -3.7, -1.35], [0.76, -1.85, -1.77]]}, {"site": "O20", "mean": -1.85, "tensor": [[-1.38, -0.55, 0.6], [-0.29, -2.04, 0.84], [0.52, 0.91, -2.15]]}, {"site": "O21", "mean": -2.06, "tensor": [[-1.55, -0.95, 0.91], [-0.62, -2.18, 1.17], [0.75, 1.47, -2.46]]}, {"site": "O22", "mean": -1.86, "tensor": [[-1.4, 0.55, 0.31], [0.78, -2.78, -0.75], [0.59, -0.98, -1.41]]}, {"site": "O23", "mean": -2.6, "tensor": [[-4.56, 0.51, -1.58], [0.48, -1.13, 0.26], [-2.28, 0.24, -2.09]]}, {"site": "O24", "mean": -2.11, "tensor": [[-1.55, -0.8, -0.81], [-0.84, -2.34, -1.65], [-0.48, -1.21, -2.44]]}]}, "ground_state": {"method": "r²SCAN+U", "program": "dft", "energy_above_hull_meV_per_atom": 4, "magnetic_order": "ferrimagnetic", "kind_of_order_is_decided_in_this_method": false}, "notes_on_the_results": {"notes": ["Where the gap without exact exchange is narrow or closed, as it is here, HSE06's electronic permittivity can be far off.", "The remaining notes are on the crystal's structure and ground state.", "The crystal's relaxation began in space group R3 with 34 atoms in the primitive cell, and didn't keep that symmetry.", "The magnetic order is undecided, since the lowest states are too close to rank with confidence."]}, "run_times": {"this_property": ["HSE06 single point (34 atoms, 12 k-points, spin-polarised): 9.4 min on 16 vCPUs (AMD EPYC).", "HSE06 DFPT permittivity and Born charges with their ground state (34 atoms, 12 k-points, further k-points of its own for the field's response, spin-polarised): 32 min on 32 vCPUs (AMD EPYC).", "Together these used 19 vCPU-hours."]}}